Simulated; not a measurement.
{"formula": "Mg3WO6", "space_group": "P2_1/c", "property": "Seebeck coefficient against doping and temperature", "of": {"carriers": "electrons"}, "method": {"name": "Boltzmann equation at a constant relaxation time, on r²SCAN's bands with spin–orbit coupling", "program": "The DFT code and BoltzTraP2 26.3.1", "known_error": "In our only tests with gaps over 1 eV in r²SCAN, on three oxides and TiCoSb, whose gaps reach 2.2 eV, it fell short of all 14 measured coefficients, typically by a third."}, "notes": ["BoltzTraP2 interpolated the bands from 212 k-points that symmetry leaves distinct, and misses further points near the edges by about 2 meV.", "Each mass is that of one parabolic band with as many electrons and the same conductivity or Seebeck coefficient.", "The values without an axis are for grains of all orientations side by side. In so low a symmetry the axes are the conductivity's principal ones, which are found anew at each doping and temperature.", "While one sign of carrier conducts, the coefficient depends on how the relaxation time changes with energy, and not on its length. The second set of values has scattering in proportion to the density of states, which in doped crystals missed measurements by more, nearly always falling short, and sometimes had the wrong sign.", "Doping only moves the Fermi level in the static crystal's bands, which is crude at 10²¹ per cm³. Phonon drag and polarons are left out, and whether the crystal can be so doped or so heated isn't calculated.", "The remaining notes are on the crystal's structure and ground state.", "In a wide-gap oxide of Ti, V, Nb, Ta, Mo or W, the gap in r²SCAN is typically 0 to 15% below the measured edge of absorption, by our tests."], "caution": "Some of these results are doubtful; see the notes after them.", "structure": {"cell": {"a": 5.095, "b": 5.3, "c": 9.093, "beta": 123.81}, "sites": [["Mg", "2a", 0, 0, 0], ["Mg", "4e", 0.2287, 0.0527, 0.7363], ["W", "2d", 0.5, 0, 0.5], ["O", "4e", 0.1316, 0.1764, 0.4456], ["O", "4e", 0.2507, 0.6978, 0.4172], ["O", "4e", 0.3925, 0.074, 0.2636]], "relaxed_in": "r²SCAN", "starting_structure": "a calculated one from the Materials Project"}, "values": {"net_doping_per_cm3": [1e+18, 1e+19, 1e+20, 1e+21], "seebeck_coefficient_microvolt_per_K": {"300 K": [-634, -436, -248, -102], "600 K": [-740, -541, -345, -159], "900 K": [-786, -588, -390, -195]}, "seebeck_coefficient_with_scattering_by_density_of_states_microvolt_per_K": {"300 K": [-545, -348, -161, -20], "600 K": [-657, -458, -262, -81], "900 K": [-719, -521, -323, -131]}, "seebeck_coefficient_by_axis_microvolt_per_K": {"best conducting": {"300 K": [-644, -446, -258, -112], "600 K": [-747, -548, -352, -163], "900 K": [-788, -590, -392, -195]}, "second": {"300 K": [-633, -435, -246, -100], "600 K": [-739, -541, -344, -159], "900 K": [-786, -588, -390, -195]}, "third": {"300 K": [-619, -422, -232, -83], "600 K": [-727, -529, -332, -150], "900 K": [-782, -584, -386, -194]}}, "conductivity_over_relaxation_time_1e18_per_ohm_m_s": {"300 K": [0.014, 0.14, 1.3, 9.9], "600 K": [0.0083, 0.082, 0.81, 6.6], "900 K": [0.0052, 0.052, 0.51, 4.4]}, "conductivity_over_relaxation_time_by_axis_1e18_per_ohm_m_s": {"best conducting": {"300 K": [0.017, 0.17, 1.6, 13], "600 K": [0.011, 0.11, 1.1, 8.9], "900 K": [0.0069, 0.069, 0.68, 6.0]}, "second": {"300 K": [0.015, 0.15, 1.4, 10], "600 K": [0.0085, 0.085, 0.83, 6.8], "900 K": [0.0053, 0.053, 0.52, 4.6]}, "third": {"300 K": [0.01, 0.1, 0.97, 6.2], "600 K": [0.0054, 0.054, 0.52, 4.0], "900 K": [0.0033, 0.032, 0.32, 2.7]}}, "fermi_level_above_the_conduction_band_bottom_eV": {"300 K": [-0.12, -0.06, 0.0, 0.09], "600 K": [-0.33, -0.21, -0.08, 0.05], "900 K": [-0.56, -0.38, -0.2, -0.01]}, "conductivity_mass_in_electron_masses": {"300 K": [2.0, 2.0, 2.1, 2.9], "600 K": [3.4, 3.4, 3.5, 4.3], "900 K": [5.5, 5.5, 5.5, 6.4]}, "seebeck_mass_in_electron_masses": {"300 K": [3.0, 3.0, 3.1, 3.7], "600 K": [3.4, 3.4, 3.4, 3.3], "900 K": [3.2, 3.2, 3.2, 3.1]}, "highest_power_factor_over_relaxation_time_1e10_W_per_m_K2_s": {"300 K": 11, "600 K": 17, "900 K": 17}, "doping_at_that_power_factor_per_cm3": {"300 K": 5e+20, "600 K": 7e+20, "900 K": 1e+21}, "seebeck_coefficient_at_that_power_factor_microvolt_per_K": {"300 K": -137, "600 K": -183, "900 K": -195}, "gap_of_these_bands_eV": 3.57}, "ground_state": {"method": "r²SCAN", "program": "dft", "energy_above_hull_meV_per_atom": 62, "magnetic_order": "none"}, "notes_on_the_results": {"notes": ["The bands have a gap of 3.57 eV, against a gap of 3.64 eV without spin–orbit coupling.", "Within 0.3 eV of their bottom, the conduction bands have minima at Γ (one valley), at the zone-boundary point k = (0.5, 0, 0) (one valley, 0.01 eV higher), at the zone-boundary point k = (0.5, 0.5, −0.5) (one valley, 0.07 eV higher), at the zone-boundary point k = (0, 0.5, 0.5) (one valley, 0.18 eV higher) and further off at other points. Here k is in the reciprocal axes of the conventional cell. Valleys with a barrier of under 15 meV between them count as one.", "The highest power factor is sought among the dopings of 10¹⁷ to 10²¹ per cm³ that give the coefficient the carriers' own sign, and leave the Fermi level within 0.5 eV of the gap. At 900 K it is still rising at one of those limits.", "The remaining notes are on the crystal's structure and ground state.", "Another structure of this formula, one from Alexandria in space group R-3, lies 29 meV per atom below the crystal."]}, "run_times": {"this_property": ["r²SCAN+SOC single point with band energies, 2 runs (20 atoms, 54 k-points): 26 s (bands at 63 k-points) and 49 s (bands at 181 k-points) on 16 vCPUs (AMD EPYC).", "BoltzTraP2, band interpolation and Boltzmann transport (20 atoms, 20 bands, 212 irreducible k-points): 8 s on 4 vCPUs (AMD EPYC).", "BoltzTraP2, band interpolation and search for valleys (20 atoms, 20 bands, 212 irreducible k-points): 3 s on 4 vCPUs (AMD EPYC).", "Together these used 21 vCPU-minutes."]}}